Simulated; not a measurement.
{"formula": "LiSnI3", "space_group": "Cmc2_1", "property": "band gap under pressure", "method": {"name": "r²SCAN+rVV10, from cells of slightly less and more volume with the shape and atoms relaxed, at 0 K", "program": "dft", "known_error": "In our tests of r²SCAN on nine mostly stiff crystals without moments, the gap's dE/d ln V was on average 1.0 eV from the measured one and its dE/dP 7 meV per GPa, though a soft crystal's error per GPa can be many times that."}, "notes": ["Its molecules, chains or layers are only weakly bound to one another, so the modulus, and any slope per GPa, is rough.", "The slopes leave out spin–orbit coupling, which can change them.", "The remaining notes are on the crystal's structure and ground state.", "The gap of a halide in r²SCAN+rVV10 is typically 25 to 35% too narrow, by our tests.", "With spin–orbit coupling a gap in r²SCAN+rVV10 is usually too narrow, so it needn't be nearer the real one than the gap without."], "caution": "Some of these results are doubtful; see the notes after them.", "values": {"gap_slope_with_pressure_meV_per_GPa": -107, "gap_slope_with_log_volume_eV": 1.49, "least_direct_gap_slope_with_log_volume_eV": 2.03, "hydrostatic_bulk_modulus_GPa": 14.0}, "structure": {"cell": {"a": 4.522, "b": 23.052, "c": 7.378}, "sites": [["Li", "4a", 0, 0.1125, 0], ["Sn", "4a", 0, 0.3425, 0.081], ["I", "4a", 0, 0.0931, 0.3661], ["I", "4a", 0, 0.2199, 0.8257], ["I", "4a", 0, 0.4389, 0.3531]], "relaxed_in": "r²SCAN+rVV10", "starting_structure": "a calculated one from the Alexandria database"}, "ground_state": {"method": "r²SCAN+rVV10", "program": "dft", "energy_above_hull_meV_per_atom": 25, "band_gap_eV": 2.42, "band_gap_with_spin_orbit_eV": 2.21, "magnetic_order": "none"}, "notes_on_the_results": {"notes": ["With 2% less and more volume (steps of 0.02 in ln V), and the shape and atoms relaxed, the pressure changes by +0.30 and −0.26 GPa, which is a bulk modulus of 14.0 GPa. Each 1% of volume changes a by 0.27%, b by 0.48% and c by 0.25%.", "The r²SCAN+rVV10 gap changes by −32 meV when squeezed and by +27 meV when stretched, so dE/d ln V is 1.49 eV and dE/dP is −106.7 meV per GPa.", "The least direct gap changes by −42 meV when squeezed and by +40 meV when stretched, so its dE/d ln V is 2.03 eV and its dE/dP is −145.7 meV per GPa.", "In this method a strain lowers the structure's energy, so it is mechanically unstable, and these results are for it with its symmetry kept."]}, "run_times": {"this_property": ["r²SCAN+rVV10 relaxation in a fixed cell, 6 runs (10 atoms, 135 k-points): from 16 s (1 step) to 79 s (4 steps) on 16 vCPUs (Intel Xeon), summing to 4.2 min.", "r²SCAN+rVV10 single point with band energies, 2 runs (10 atoms, 36 k-points, bands at 34 k-points): 9 to 10 s each on 16 vCPUs (Intel Xeon).", "r²SCAN+rVV10 single point with band energies (10 atoms, 20 k-points, bands at 34 k-points): 74 s on 4 vCPUs (Intel Xeon).", "Together these used 77 vCPU-minutes."]}}